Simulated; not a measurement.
{"formula": "Cu3AsS4", "space_group": "P-43m", "property": "electric field gradients and quadrupole couplings", "method": {"name": "r²SCAN", "program": "dft", "known_error": "In our tests on 74 crystals, 83 quadrupole couplings of various elements lay typically 10% from the measured ones, and within 25% four times in five, though small ones can be far off."}, "notes": ["The gradients are for atoms at rest. Vzz is the tensor's principal value of largest size. A coupling is the size of eQVzz/h, for the isotope's tabulated quadrupole moment Q (Stone, IAEA, INDC(NDS)-0833, 2021).", "The remaining notes are on the crystal's structure and ground state.", "A real form can lie above another if it is made at high pressure or temperature. DFT can also misrank two forms, as r²SCAN puts rutile above anatase, and hcp Co above bcc.", "r²SCAN puts Cu's and Ag's filled d levels too high, so such a compound's gap is typically 0.6 to 1.1 eV too narrow, and can close."], "caution": "Some of these results are doubtful; see the notes after them.", "structure": {"cell": {"a": 5.259}, "sites": [["Cu", "3c", 0, 0.5, 0.5], ["As", "1a", 0, 0, 0], ["S", "4e", 0.2524, 0.2524, 0.2524]], "relaxed_in": "r²SCAN", "starting_structure": "a calculated one from the Materials Project"}, "values": {"sites": {"Cu": {"Vzz_1e21_V_per_m2": 4.13, "asymmetry": 0.0, "Vzz_axis": "along ⟨100⟩", "isotope": "63Cu", "quadrupole_coupling_size_MHz": 22.0, "highest_NQR_line_MHz": 11.0}, "As": {"Vzz_1e21_V_per_m2": 0.0}, "S": {"Vzz_1e21_V_per_m2": 18.4, "asymmetry": 0.0, "isotope": "33S", "quadrupole_coupling_size_MHz": 30.9, "highest_NQR_line_MHz": 15.5}}}, "ground_state": {"method": "r²SCAN", "program": "dft", "energy_above_hull_meV_per_atom": 36, "magnetic_order": "none"}, "notes_on_the_results": {"notes": ["By Löwdin's projections, Cu's d orbitals hold 9.73 electrons, and dxy + dx²−y² − (dxz + dyz)/2 − dz² is +0.06, with z along the axis of Vzz. These counts move charge from anions to cations, so they compare only between sites with like neighbours, and to about 0.03 electron. A positive imbalance makes Vzz more positive, but uneven p orbitals, which aren't counted, often outweigh it.", "At S, a coarser mesh of k-points may change the gradient by up to a quarter, or by 0.04 × 10²¹ V/m² where it is small.", "The remaining notes are on the crystal's structure and ground state.", "Another structure of this formula, one built by analogy with a form of Cu₃SbS₄, in space group I-42m, lies 14 meV per atom below the crystal."]}, "run_times": {"this_property": ["r²SCAN single point with electric field gradients, 2 runs (8 atoms): 26 s (1,372 k-points) and 40 s (2,916 k-points) on 4 vCPUs (Intel Xeon).", "r²SCAN single point (8 atoms, 686 k-points): 25 s on 4 vCPUs (Intel Xeon).", "Together these used 6.1 vCPU-minutes."]}}